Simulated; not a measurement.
{"formula": "RbErP2Se7", "space_group": "C2", "property": "band gap", "method": {"name": "HSE06, without phonons or spin–orbit coupling", "program": "our DFT code", "known_error": "In our tests on six semiconductors with 4f electrons in the core, HSE06's gap was narrower than the measured one, mostly an edge of absorption, by 0.35 eV on average and by up to 0.6."}, "notes": ["Real 4f levels can lie within the gap, and absorb light below it.", "The remaining notes are on the crystal's structure and ground state.", "Er is calculated as trivalent, with its 4f electrons held in the core, so their moment and levels are left out. Its PAW file is pslibrary's, regenerated with an added f projector that was set by agreement with VASP."], "caution": "The crystal's structure or ground state is in some doubt; see the notes after the results.", "structure": {"cell": {"a": 9.314, "b": 10.472, "c": 6.933, "beta": 102.22}, "sites": [["Rb", "2a", 0, 0, 0], ["Er", "2b", 0, 0.4968, 0.5], ["P", "4c", 0.2001, 0.1443, 0.5954], ["Se", "2b", 0, 0.0106, 0.5], ["Se", "4c", 0.145, 0.3066, 0.7647], ["Se", "4c", 0.1562, 0.5188, 0.198], ["Se", "4c", 0.2119, 0.6822, 0.6661]], "relaxed_in": "r²SCAN+rVV10", "starting_structure": "a calculated one from the Open Quantum Materials Database"}, "values": {"band_gap_eV": 2.28, "gap_type": "direct", "valence_top_at": "Γ", "conduction_bottom_at": "Γ", "least_direct_gap_eV": 2.28}, "ground_state": {"method": "r²SCAN+rVV10", "program": "our DFT code", "energy_above_hull_meV_per_atom": 7, "band_gap_eV": 1.71, "magnetic_order_without_4f_moments": "none"}, "notes_on_the_results": {"notes": ["The remaining notes are on the crystal's structure and ground state.", "The crystal's relaxation moved far from the starting structure."]}, "run_times": {"this_property": ["Our DFT code, HSE06 single point with band energies (11 atoms, 36 k-points, bands at 5 k-points): 3.7 min on 16 vCPUs (Intel Xeon)."]}}